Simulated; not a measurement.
{"formula": "BeZrTe", "space_group": "Cmmm", "property": "orbital make-up of the electronic states", "method": {"name": "r²SCAN+rVV10, with Löwdin's projections of the states", "program": "our DFT code", "known_error": "In our tests on 61 crystals, our DFT code and VASP agreed within 0.05 eV on a centre and 1 point on a share nine times in ten, but another choice of orbitals often changes a share by 10 to 60% of itself, and typically moves a centre by 0.1 eV, or by 0.3 for an early metal's d and 0.7 for a metal's p."}, "notes": ["Our DFT code projects the states on free atoms' orbitals, made orthogonal by Löwdin's method, and our own script averages over energy, so counts and shares are approximate.", "A shell's centre is the mean energy of the middle 80% of its filled states, over all its element's atoms, and its marks are the means around their 10% and 90% points. Its count includes its share of the bonds, so a formally empty shell has one too.", "Energies are from the Fermi level, and states are counted down to −17 eV. A shell may have gaps between its marks, so its centre is a mean and needn't be a level. Weight in a distant band can pull a mark far out, and the centre too.", "Densities of states are of both spins, and are converged to about 5%, except beside narrow peaks and in dips. Those at the Fermi level are averaged over about 0.1 eV, so beside a steep edge they take in its tail.", "The rest of the states lies in shells that aren't named, such as most elements' outer s, or in no orbital, as between the atoms. Most metals' empty p shells aren't projected on, so their neighbours' counts and shares take in part of that weight.", "These states are calculated without spin–orbit coupling, which would split Te 5p."], "caution": "The crystal's structure or ground state is in some doubt; see the notes after the results.", "structure": {"cell": {"a": 3.73, "b": 19.313, "c": 3.72}, "sites": [["Be", "4i", 0, 0.2243, 0], ["Zr", "4j", 0, 0.3223, 0.5], ["Te", "4i", 0, 0.1004, 0]], "relaxed_in": "r²SCAN+rVV10", "starting_structure": "a calculated one from the Alexandria database"}, "values": {"filled_shells": {"Zr 4d": {"electrons_per_atom": 3.0, "centre_eV": -2.25, "lower_mark_eV": -5.8, "upper_mark_eV": -0.5}, "Te 5s": {"electrons_per_atom": 1.7, "centre_eV": -11.74, "lower_mark_eV": -12.6, "upper_mark_eV": -6.7}, "Te 5p": {"electrons_per_atom": 4.2, "centre_eV": -3.48, "lower_mark_eV": -5.3, "upper_mark_eV": -1.6}}, "states_at_the_fermi_level_per_eV_per_atom": 0.26, "mean_states_per_eV_per_atom_in_ranges_from_the_fermi_level": {"−1.5 to 0 eV": 0.45, "−0.3 to 0 eV": 0.27, "0 to 0.3 eV": 0.25, "0 to 1.5 eV": 0.38}, "shares_at_the_fermi_level_percent": {"Zr 4d": 62, "Te 5p": 18, "Te 5s": 1, "the rest": 19}, "states_at_the_fermi_level_per_eV_per_atom_of_its_element": {"Zr 4d": 0.49, "Te 5s": 0.006, "Te 5p": 0.14}}, "ground_state": {"method": "r²SCAN+rVV10", "program": "our DFT code", "energy_above_hull_meV_per_atom": 37, "magnetic_order": "none"}, "notes_on_the_results": {"notes": ["Within 1.5 eV of the Fermi level the density of states, per eV and atom and averaged over about 0.1 eV, is highest (0.71) at −1.25 eV. Within 1.5 eV of the Fermi level it is lowest (0.24) at +0.25 eV.", "The remaining notes are on the crystal's structure and ground state.", "Another structure of this formula, one built by analogy with a form of BeHfTe, in space group Cmcm, lies 27 meV per atom below the crystal."]}, "run_times": {"this_property": ["Our DFT code, r²SCAN+rVV10 single point with density of states (6 atoms, 10×10×10 k-mesh, 18×18×18 k-mesh for the density of states): 29 s on 16 vCPUs (Intel Xeon)."]}}